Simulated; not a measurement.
{"material": "Pm-3m Ti₃AlN(100) on Fm-3m TiN(100)", "family": "joints between two conductors", "design": {"substrate": "TiN", "film": "Ti3AlN", "fit": 1}, "method": "One abrupt interface between two stoichiometric slabs in vacuum, at 0 K, with the film strained to the substrate. Indices are on the axes of each space group's standard setting. Each crystal was relaxed beforehand in r²SCAN+rVV10 in VASP. The learned potential PET-MAD ranked its faces and endings, and with D3 chose the arrangement, and but for magnetic metals and some other magnets set the film's thinning and inner displacements and each slab's far face, which DFT holds as they are. r²SCAN+rVV10 in our DFT code (PAW, 480 eV, dipole correction) relaxed up to 6 Å on each side of the interface, and the same atoms of each slab alone, for up to three pairs of endings. The values are those of the pair with the highest work of separation less the cost of its two cuts, which is the potential's less what the bare slabs gain in DFT.", "check_against_measurements": {"summary": "The works were compared with published values for 30 pairs. The 6 pairs of solid elements, whose values rest on estimated surface energies, were 0.27 J/m² off (root mean square), but the 24 of a metal on a carbide, nitride or boride, mostly measured as liquid drops and then raised by 28% (the median by which the solid metals' calculated surface energies exceed their liquids' measured surface tensions), were 1.3 J/m² too high on average, and their differences hardly beat predicting none (1.15 against 1.26 J/m²). The work functions of 41 faces, nearly all of elements, were 0.31 eV off, and 0.11 eV too low on average. Works between other compounds, and the distance, are unchecked. About a fifth of the library was added after this comparison: most of its magnets, ordered alloys and semimetals, every crystal of over 24 atoms, and those with Pr, Nd or a noble gas.", "properties": {"work of separation": {"bar": "missed, with an error in a change of 1.18 J/m², against a bar of 0.45 and 1.44 for predicting no change", "least_change_taken_as_resolved": "1.45 J/m²"}, "contact potential": {"bar": "missed, with an error in a change of 0.41 eV, against a bar of 0.30 and 0.82 for predicting no change", "least_change_taken_as_resolved": "0.45 eV"}}}, "warnings": ["Nothing tests how far the two crystals would react in time, or whether this interface could be grown. Other faces, endings or oxygen contents can give very different values."], "substrate": {"formula": "TiN", "space_group": "Fm-3m", "lattice_lengths_A": [4.233, 4.233, 4.233], "face": "(100)", "cells_in_the_ending": 1, "outer_planes_before_relaxing": "TiN, TiN at 2.1 Å", "on_the_relaxed_bare_face": "each element's outermost atom lies at a depth of 0.0 Å for N and 0.2 Å for Ti", "bare_work_function_eV": 2.81}, "film": {"formula": "Ti3AlN", "space_group": "Pm-3m", "lattice_lengths_A": [4.11, 4.11, 4.11], "face": "(100)", "cells_in_the_ending": 1, "outer_planes_before_relaxing": "Ti₂N, TiAl at 2.1 Å", "on_the_relaxed_bare_face": "each element's outermost atom lies at a depth of 0.0 Å for N, 0.3 Å for Ti and 2.1 Å for Al", "note": "The lattice lengths are the unstrained crystal's, and the bare levels the strained film's.", "bare_work_function_eV": 3.87}, "fit": "1 cell of Ti₃AlN(100) on 2 of TiN(100), with [001] along [001], in 17.9 Å² and 39 atoms; the film is strained by +3.0% and +3.0% in the plane and −2.6% along its normal", "values": {"work_of_separation_J_per_m2": 4.06, "shortest_distance_across_A": 2.01, "contact_potential_eV": 1.06}, "standard_errors": {}, "definitions": {"work_of_separation_J_per_m2": "The energy to part the interface into two relaxed slabs, with the film still strained.", "shortest_distance_across_A": "The shortest distance between an atom of the substrate and one of the film.", "contact_potential_eV": "The film's work function less the substrate's, on the bare faces that join."}, "search": ["the learned potential PET-MAD, with D3's dispersion, relaxed 32 placings of 2 pairs of endings, and has a work of separation of 4.68 J/m² for this one", "TiN ends, before relaxing and in one cell of its face, in TiN, TiN at 2.1 Å", "Ti₃AlN ends, before relaxing and in one cell of its face, in Ti₂N, TiAl at 2.1 Å"], "other_endings": ["in the same DFT with Ti₃AlN ending in TiAl, Ti₂N at 2.1 Å, which ranks 0.95 J/m² behind: contact potential +1.08 eV and work of separation 3.08 J/m², with a bare work function of 3.89 eV for Ti₃AlN and Al–N nearest across (its joined cell's furthest atom, of Ti, moved 0.10 Å)"], "bonding": "shortest distance across 2.01 Å (N–Ti, the film's atom first); contacts within 1.17 times their covalent radii and 0.7 Å of both atoms' shortest: N–Ti 5.6 per nm² at 2.01 Å, Ti–N 11.2 per nm² at 2.09 Å", "structure": {"cell_A": [[2.993, 2.993, 0.0], [-2.993, 2.993, 0.0], [0.0, 0.0, 35.84]], "symbols": "Ti N Ti N Ti N Ti N Ti N Ti N Ti N Ti N Ti N Ti N Ti N Ti N Ti Al Ti Ti N Ti Al Ti Ti N Ti Al Ti Ti N", "substrate_atoms": 24, "positions_from_the_learned_potential_A": [[-1.5, 4.49, 6.79], [-2.99, 2.99, 6.61], [2.99, 2.99, 8.8], [-1.5, 4.49, 8.78], [1.49, 1.5, 10.88], [-0.0, 5.98, 10.91], [2.99, 2.99, 13.0], [-1.5, 4.49, 13.0], [1.49, 1.5, 15.12], [-2.99, 2.99, 15.12], [0.0, 0.0, 17.29], [1.5, 1.5, 17.22], [1.5, 4.49, 6.79], [0.0, 2.99, 6.61], [-0.0, 2.99, 8.8], [1.5, 4.49, 8.78], [1.49, 4.49, 10.88], [-0.0, 2.99, 10.91], [-0.0, 2.99, 13.01], [1.5, 4.49, 13.0], [-1.5, 1.5, 15.12], [-0.0, 2.99, 15.1], [0.0, 3.0, 17.15], [-1.49, 1.5, 17.22], [0.0, 5.98, 29.23], [0.0, 2.99, 29.14], [1.5, 4.49, 27.25], [-1.5, 4.48, 27.25], [-0.0, 5.98, 27.29], [0.0, 5.98, 25.28], [0.0, 2.99, 25.27], [1.5, 4.49, 23.29], [-1.49, 4.48, 23.3], [0.0, 5.98, 23.3], [-2.99, 2.99, 21.32], [0.0, 2.99, 21.28], [-1.5, 1.5, 19.28], [1.5, 1.5, 19.28], [-2.99, 2.99, 19.31]], "relaxed_positions_A": [[-1.5, 4.49, 6.79], [-2.99, 2.99, 6.61], [2.99, 2.99, 8.8], [-1.5, 4.49, 8.78], [1.49, 1.5, 10.88], [-0.0, 5.98, 10.91], [2.99, 2.99, 13.01], [-1.5, 4.49, 12.99], [1.49, 1.5, 15.12], [-2.99, 2.99, 15.14], [-0.0, -0.0, 17.33], [1.49, 1.5, 17.25], [1.5, 4.49, 6.79], [0.0, 2.99, 6.61], [-0.0, 2.99, 8.8], [1.5, 4.49, 8.78], [1.49, 4.49, 10.88], [-0.0, 2.99, 10.91], [-0.0, 2.99, 13.03], [1.49, 4.49, 12.99], [-1.5, 1.5, 15.12], [-0.0, 2.99, 15.13], [-0.0, 2.99, 17.16], [-1.5, 1.5, 17.25], [-0.0, 5.99, 29.31], [-0.0, 2.99, 29.21], [1.49, 4.49, 27.33], [-1.5, 4.49, 27.33], [-0.0, 5.98, 27.37], [-0.0, 5.98, 25.36], [-0.0, 2.99, 25.35], [1.5, 4.49, 23.34], [-1.5, 4.49, 23.34], [-0.0, 5.98, 23.37], [-2.99, 2.99, 21.37], [-0.0, 2.99, 21.34], [-1.5, 1.5, 19.34], [1.5, 1.5, 19.34], [-2.99, 2.99, 19.34]], "largest_force_eV_per_A": 0.055}, "run_times": ["structure search with the learned potential PET-MAD and D3 (39 atoms): 163 s on 16 vCPUs (AMD EPYC).", "r²SCAN+rVV10 relaxation of a slab in our DFT code, 5 runs (15 to 39 atoms): 20 to 150 s each on 16 vCPUs (AMD EPYC, Intel Xeon).", "r²SCAN+rVV10 single point of a slab in our DFT code, 5 runs (15 to 39 atoms): 10 to 45 s each on 16 vCPUs (AMD EPYC)."]}